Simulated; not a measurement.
{"formula": "RbZn2MnCl8", "space_group": "P-1", "property": "magnetocrystalline anisotropy and orbital moments", "method": {"name": "r²SCAN with spin–orbit coupling, in the projected form, by second variation", "program": "dft", "known_error": "Our tests hardly cover such a crystal, and so don't give its error. r²SCAN has no unique form for spins that can tilt. On 60 random magnets with small cells, in the DFT code but with older PAW data and coarser k-meshes, the spin–orbit part in its multicollinear form, which we trust less, differed from the projected form's by a median of 21%, and had the other sign for 6. In the projected form, second variation came within 10% of self-consistent runs for 56 of the 58 of those that had both."}, "notes": ["These values belong to the calculated collinear order, which may well not be the real one, and another order would have others.", "None of the insulators with first-row d³ or high-spin d⁵ ions that we set against measurement had a measured anisotropy over 0.3 meV per magnetic atom. Where the calculated one was larger, PBE and r²SCAN have differed by as much as a factor of two or three.", "An element's sites are numbered as they come in the structure.", "The remaining notes are on the crystal's structure and ground state.", "In our tests on five chlorides and bromides, the gap in r²SCAN with a U was up to 1.5 eV too narrow.", "r²SCAN+U+rVV10 can choose the wrong magnetic order, or give one to a crystal that really has none.", "With a U, an order of the d orbitals can distort a crystal far more than it really does."], "caution": "Some of these results are doubtful; see the notes after them.", "values": {"anisotropy_constant_MJ_per_m3": 0.19, "anisotropy_energy_meV_per_magnetic_atom": 0.35, "easy_axis": "[1 −0.69 −0.41]", "hard_axis": "[−0.33 1 −0.64]", "direction_is_clear_of_the_known_error": null, "spin_magnetisation_T": 0.16, "orbital_moments_μB": {"spins along [1 −0.69 −0.41]": {"Mn": -0.008}, "spins along [1 0.72 0.23]": {"Mn": 0.005}}}, "structure": {"cell": {"a": 6.076, "b": 6.11, "c": 9.459, "alpha": 72.59, "beta": 74.98, "gamma": 61.65}, "sites": [["Rb", "1a", 0, 0, 0], ["Zn", "2i", 0.2375, 0.2305, 0.2644], ["Mn", "1h", 0.5, 0.5, 0.5], ["Cl", "2i", 0.135, 0.789, 0.6647], ["Cl", "2i", 0.223, 0.5624, 0.3452], ["Cl", "2i", 0.3324, 0.3197, 0.0204], ["Cl", "2i", 0.4321, 0.1514, 0.6512]], "relaxed_in": "r²SCAN+U+rVV10 (U = 1.7 eV on Mn)", "starting_structure": "a calculated one from the Alexandria database"}, "ground_state": {"method": "r²SCAN+U+rVV10", "program": "dft", "energy_above_hull_meV_per_atom": 56, "magnetic_order": "ferromagnetic", "kind_of_order_is_decided_in_this_method": false}, "notes_on_the_results": {"notes": ["These values may be far off, even in sign, since it is an insulator whose Mn has 4 of one spin's d orbitals, and none of the other's, over 80% full.", "Spin–orbit coupling is added to the collinear state by second variation. In r²SCAN the spin moments within atomic spheres are Mn 3.71, Cl1 0.04 μB. This calculation leaves out the U, so its moments and gap differ from the ground state's. Without spin–orbit coupling, and on a rough k-mesh, the gap is about 0.5 eV.", "The easiest direction comes out as [1 −0.69 −0.41]. Spins along [1 0.72 0.23] cost 0.350 meV per magnetic atom more, and along [−0.33 1 −0.64], the hardest, 0.389. The barrier between the first two is K = 0.192 MJ/m³.", "In meV per magnetic atom, the energy along [1 0.72 0.23] less that along [1 −0.69 −0.41] is made of +0.347 from spin–orbit coupling in second variation and +0.004 from the dipolar fields between the atoms (without a sample's shape). Half the change in each element's spin–orbit energy is Rb +0.000, Zn +0.004, Mn +0.444, Cl −0.098. That splits what two elements cause together equally between them, and would add up to the first part if second order were exact.", "Orbital moments are means over a site's atoms, projected on orthogonalised (Löwdin) atomic orbitals, in second variation, and positive where parallel to the atom's spin.", "The anisotropy field 2|K|/M would be 3.03 T and the hardness 3.08, but no field, magnetic hardness or energy product is given as a value where μ₀M is under 0.2 T.", "The dipolar part is summed over the spin density of the run without spin–orbit coupling. It leaves out each atom's field on itself, taking an atom to be all the points that lie nearest to it. With touching spheres as the atoms, it would be +0.007 meV per magnetic atom, in place of +0.004.", "In its projected form, r²SCAN sees the spin density only along the direction that is being tested, so a tilt of the spins away from that direction has no exchange field.", "The finest k-mesh has 480 points, with a smearing of 0.05 eV. The directions are compared by their free energies at that smearing. The PAW data and the cutoff, of 528 eV, are the defaults of the DFT code.", "The anisotropy is for 0 K, and includes the dipolar energy. We haven't tested the orbital moments against measurements. The anisotropy belongs to the distorted crystal, and can be quite different in space group R-3, with which the relaxation began.", "The remaining notes are on the crystal's structure and ground state.", "The crystal's relaxation moved far from the starting structure.", "The crystal's relaxation began in space group R-3 with 12 atoms in the primitive cell, and didn't keep that symmetry.", "The magnetic order is undecided, since the lowest states are too close to rank with confidence."]}, "run_times": {"this_property": ["r²SCAN single point (12 atoms, 60 k-points, spin-polarised): 18 s on 4 vCPUs (Intel Xeon).", "NumPy and SciPy, dipolar sum over the spin density: 6 s on 4 vCPUs (Intel Xeon).", "r²SCAN single point with force-theorem magnetic anisotropy, continued from the converged state (12 atoms, 60 k-points, 480-point k-mesh for the non-self-consistent bands, spin-polarised): 2.6 min on 4 vCPUs (Intel Xeon).", "Together these used 12 vCPU-minutes."]}}